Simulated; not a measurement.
{"defect": "O in place of N", "place": "in the electrode's outer plane at interface 1", "stack": "amorphous HfO₂ between TaN(001) electrodes", "series": ["The electrode's outermost N site at interface 1, in a stack of amorphous HfO₂ between TaN(001) electrodes, by what takes it", "O in place of N, in a stack of amorphous HfO₂ between TaN(001) electrodes, by its depth"], "model": "The clean cell has 301 atoms and an area of 126 Å², with sides of 11.2 and 11.2 Å. It repeats the electrode and the oxide with no vacuum, so it's a shorted capacitor with two interfaces, whose outer planes of metal are 18.6 Å apart. The electrode is 5 atomic planes of stoichiometric rock-salt TaN(001). It has r²SCAN's lattice. The oxide has its exact formula, with no further oxygen for the electrode. So thin a glass lies partly in layers along the electrodes. The learned potential PET-MAD melted the oxide and cooled it over 19 ps to its bulk's density, with springs that kept the electrode whole and the layers from mixing. r²SCAN took the lowest of 3 such stacks, moved oxygen between its faces and its middle to let out a frozen charge, tried 28 local disturbances on it (none of the last round lowered it by over 0.06 eV), and relaxed its atoms and period. It is one model, and a real interface has many structures. A barrier comes from a straight line through the oxide's inner potentials, extended towards the metal, though in a glass they can bend. ", "method": "Plane-wave PAW DFT, with waves that fade out about a cutoff of 510 eV and end at 561, a shifted 2×2×1 k-mesh and 0.2 eV of Gaussian smearing, extrapolated to none. The meta-GGA r²SCAN relaxed all the atoms. The screened hybrid HSE06, the meta-GGA LAK and the GGA PBEsol are single points on its structures. Each functional's last run had a search for lower electronic states, and a free spin unless a note says otherwise. A hybrid gives the oxide the widest gap of these, and is the least suited to the metal. The learned potential PET-MAD relaxed 11 starts at this site. r²SCAN relaxed 3 of the resulting forms. Before r²SCAN's lowest form was chosen, another learned potential relaxed 64 distortions of the best so far, and r²SCAN relaxed 1 of the new forms that it gave. The lattice is the clean stack's. Every formation energy includes r²SCAN's step to a 4×4×1 mesh, which is +0.01 eV. The oxide's band edges are its bulk's in the same functional, lined up by the potential at its inner atoms. A glass's lie in the tails of its bands. The cell is neutral, so any charge on the defect comes from the electrodes, whose Fermi level sets it. Every value is for this cell's 8.0 × 10¹³ defects per cm², with no correction to a lone defect. Inside the oxide that density favours smaller charges, lowers a positive defect's levels and raises a negative one's. No value has vibrations or temperature.", "known_errors": "Against 10 measured barriers for electrons, in stacks with stoichiometric interfaces, HSE06 was 1.34 eV off on average (42% of their size), mostly too low. That failed our check, as it did no better between like cases than predicting no change. Against 8 measured barriers for electrons, in stacks with oxidised interfaces, HSE06 was 0.80 eV off on average (25% of their size), mostly too low. That failed our check, as it did no better between like cases than predicting no change. A defect's shift of the barrier had the measured sign in 9 of 9 cases in HSE06, as a median over sites, though 7 of those medians were under 0.1 eV. No formation energy or size of a shift was checked. Where this model's barriers differ from a real gate's, a defect inside the oxide can take another charge there, and its energy differs by about its charge times that. In r²SCAN, doubling the cell's area (at one k-point) lowered the formation energies of charged defects inside the oxide by 0.07 to 0.21 eV in HfO₂ (four cases, averaging 3.5% of their mean size) and by 0.4 to 0.5 eV in SiO₂ (three, 23%). It moved two in amorphous Al₂O₃ by −0.1 and +0.7 eV, the second of which had rebuilt the small cell's glass, and two at an interface by up to 0.06 eV. A harder search, from other random starts, agreed within 0.02 eV in 22 of 23 sampled cases, and lowered one O vacancy in a glass by 1.4 eV (23%). Both used only PET-MAD. Further starts from another learned potential lowered 5 of 50 cases by over 0.1 eV, by a median of 0.4 eV (19%) and up to 4.8, and the method says whether this case had those. No search annealed, so a lower form can still be missed, above all in a glass.", "conventions": "A formation energy exchanges atoms with O₂ molecules and N₂ molecules. Edges and peaks count from the Fermi level, and the near atoms' places from the defect, with z rising through the oxide from interface 1 to 2. The barrier runs from the Fermi level to the oxide's conduction edge. The bands' shift fades towards a far electrode because the two are shorted. The barrier's shift follows that of the bands back to the nearer interface, and a positive one raises the electrode's effective work function.", "the_site_in_the_clean_stack_in_r²SCAN": [{"atom": "N122", "bonds_angstrom": ["Hf 2.23", "Ta 2.23", "Ta 2.26", "Ta 2.27", "Ta 2.29", "Ta 2.30"], "bader_charge": -1.84}], "formation_energy_eV": {"HSE06": -0.88, "LAK": -1.05, "r²SCAN": -0.99, "PBEsol": -0.83}, "shift_of_that_barrier_eV": {"HSE06": -0.08, "LAK": -0.08, "r²SCAN": -0.07, "PBEsol": -0.06}, "agreement_of_the_functionals": {"formation_energy": "the same sign in all, with a spread of 0.22 eV, or 23% of its mean size", "shift_of_the_barrier": "the same sign in all, with a spread of 0.02 eV, or 28% of its mean size"}, "relaxed_structure": {"r²SCAN": {"bonds_angstrom": {"O302": {"Hf167": 2.2, "Ta125": 2.31, "Ta129": 2.33, "Ta126": 2.38, "Ta116": 2.43, "Ta102": 2.45}}, "largest_move_of_a_host_atom_angstrom": {"within 5 Å": 0.1, "beyond": 0.06}, "near_atoms_angstrom": {"O302": [0.0, 0.0, 0.0], "Hf167": [-0.06, 0.03, 2.19], "Ta125": [2.26, 0.26, -0.41], "Ta129": [0.25, -2.28, -0.43], "Ta126": [-0.53, 2.28, -0.43], "Ta116": [-2.35, -0.47, -0.4], "Ta102": [-0.28, -0.2, -2.43], "O193": [2.11, 0.16, 1.82], "O231": [-2.16, -0.42, 1.73], "O261": [-0.49, 2.19, 1.68], "O220": [0.5, -2.18, 1.71], "N114": [1.61, 2.48, -0.39], "N106": [-2.55, 1.7, -0.01], "N121": [2.41, -1.93, -0.35], "N91": [1.88, 0.46, -2.45], "N111": [-1.85, -2.61, -0.23], "N92": [-0.67, 1.9, -2.52]}}}, "other_minima_without_the_electronic_search": {"r²SCAN": [{"eV_higher": 0.13, "bonded_to": "two Ta and one Hf"}, {"eV_higher": 1.34, "bonded_to": "four Ta and one Hf"}]}, "electrons": {"HSE06": {"oxide_edges_nearest_the_defect_in_the_clean_stack_eV": {"valence": -4.27}, "bader_charges": {"O302": -1.45, "Hf167": 2.28, "Ta125": 2.02, "Ta129": 1.98, "Ta126": 2.24, "Ta116": 1.88, "Ta102": 1.85}, "their_changes_from_the_clean_stack": {"Hf167": 0.01, "Ta125": -0.01, "Ta129": -0.02, "Ta126": -0.01, "Ta116": 0.0, "Ta102": -0.02}, "spin_on_the_near_atoms_muB": 0.0, "shift_of_the_oxide's_bands_eV_by_distance_from_that_interface": {"4 Å": -0.05, "7 Å": -0.06, "9 Å": -0.05, "12 Å": -0.03, "15 Å": -0.02}}, "LAK": {"oxide_edges_nearest_the_defect_in_the_clean_stack_eV": {"valence": -3.64}, "bader_charges": {"O302": -1.45, "Hf167": 2.27, "Ta125": 2.07, "Ta129": 2.03, "Ta126": 2.31, "Ta116": 1.93, "Ta102": 1.9}, "their_changes_from_the_clean_stack": {"Hf167": 0.01, "Ta125": -0.02, "Ta129": -0.03, "Ta126": -0.02, "Ta116": -0.02, "Ta102": -0.03}, "spin_on_the_near_atoms_muB": 0.0, "shift_of_the_oxide's_bands_eV_by_distance_from_that_interface": {"4 Å": -0.05, "7 Å": -0.05, "9 Å": -0.05, "12 Å": -0.03, "15 Å": -0.01}}, "r²SCAN": {"oxide_edges_nearest_the_defect_in_the_clean_stack_eV": {"valence": -3.52}, "bader_charges": {"O302": -1.43, "Hf167": 2.25, "Ta125": 1.99, "Ta129": 1.95, "Ta126": 2.2, "Ta116": 1.85, "Ta102": 1.81}, "their_changes_from_the_clean_stack": {"Hf167": 0.01, "Ta125": -0.01, "Ta129": -0.02, "Ta126": -0.01, "Ta116": -0.01, "Ta102": -0.03}, "spin_on_the_near_atoms_muB": 0.0, "shift_of_the_oxide's_bands_eV_by_distance_from_that_interface": {"4 Å": -0.04, "7 Å": -0.05, "9 Å": -0.04, "12 Å": -0.03, "15 Å": -0.01}}, "PBEsol": {"oxide_edges_nearest_the_defect_in_the_clean_stack_eV": {"valence": -3.16}, "bader_charges": {"O302": -1.37, "Hf167": 2.17, "Ta125": 1.89, "Ta129": 1.85, "Ta126": 2.07, "Ta116": 1.76, "Ta102": 1.72}, "their_changes_from_the_clean_stack": {"Hf167": 0.01, "Ta125": 0.0, "Ta129": -0.02, "Ta126": -0.01, "Ta116": -0.01, "Ta102": -0.02}, "spin_on_the_near_atoms_muB": 0.0, "shift_of_the_oxide's_bands_eV_by_distance_from_that_interface": {"4 Å": -0.04, "7 Å": -0.04, "9 Å": -0.04, "12 Å": -0.02, "15 Å": -0.01}}}, "run_times": ["search of the defect's forms with the learned potential PET-MAD (301 atoms): 186 s on 16 vCPUs (Intel Xeon).", "relaxation with r²SCAN, 5 runs (301 atoms): 140 to 1,147 s each on 32 vCPUs (AMD EPYC, Intel Xeon).", "single point with r²SCAN, 4 runs (301 atoms): 437 to 1,827 s each on 32 vCPUs (AMD EPYC, Intel Xeon).", "relaxations with a learned potential, and not DFT (301 atoms): 19 s on one shared H100.", "single point with HSE06 (301 atoms): 314 s on one H200.", "single point with HSE06 (301 atoms): 401 s on one H100.", "single point with LAK, 2 runs (301 atoms): 1,322 to 2,673 s each on 32 vCPUs (AMD EPYC).", "single point with PBEsol, 2 runs (301 atoms): 747 to 1,264 s each on 32 vCPUs (AMD EPYC)."]}